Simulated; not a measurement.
{"formula": "ScTiN", "space_group": "Pnma", "property": "plasma frequency and Fermi velocity", "method": {"name": "r²SCAN", "program": "The DFT code and BoltzTraP2 26.3.1", "known_error": "In our tests on 28 metals, its plasma frequencies missed the measured ones by 13% in the median and were mostly too high, most of all in the magnets Fe and FeSn, at 1.7 and 2.6 times the measured."}, "notes": ["BoltzTraP2 interpolated the bands from 552 irreducible k-points. The sums over the Fermi surface are at 300 K, without spin–orbit coupling. The plasma frequency is Drude's, unscreened. All electrons are taken to have one mean free path λ, which isn't calculated. Correlations that make electrons heavier are left out.", "These are the figures of the magnetic order that is given, and can change much with that order."], "caution": "The crystal's structure or ground state is in some doubt; see the notes after the results.", "values": {"plasma_frequency_eV": 2.75, "rms_fermi_velocity_1e5_m_per_s": 2.85, "resistivity_times_mean_free_path_1e-16_ohm_m2": 19.8, "lowest_plasma_frequency_eV": 0.74, "highest_plasma_frequency_eV": 3.55, "resistivity_times_mean_free_path_along_best_axis_1e-16_ohm_m2": 12.3, "resistivity_times_mean_free_path_along_worst_axis_1e-16_ohm_m2": 176}, "structure": {"cell": {"a": 5.348, "b": 3.146, "c": 10.165}, "sites": [["Sc", "4c", 0.0832, 0.25, 0.1233], ["Ti", "4c", 0.4189, 0.25, 0.8938], ["N", "4c", 0.2434, 0.25, 0.4974]], "relaxed_in": "r²SCAN", "starting_structure": "a calculated one from the Alexandria database"}, "ground_state": {"method": "r²SCAN", "program": "dft", "energy_above_hull_meV_per_atom": 106, "magnetic_order": "antiferromagnetic"}, "notes_on_the_results": {"notes": ["The plasma frequency is 3.55 eV along b, 3.10 along a and 0.74 along c, with a root mean square of 2.75. On their own k-mesh, these sums have 0.51 states per eV and atom at the Fermi level.", "The resistivity times λ is 12.3 × 10⁻¹⁶ Ω m² along b, 15.6 along a and 176 along c, with a harmonic mean of 19.8.", "The remaining notes are on the crystal's structure and ground state.", "Only some starts reach its moments, and DFT often gives such a metal moments that the real one lacks, so this one's may not be real."]}, "run_times": {"this_property": ["r²SCAN single point with band energies, 5 runs (12 atoms, 504 k-points, spin-polarised): from 45 s (bands at 92 k-points) to 82 s (bands at 552 k-points) on 16 vCPUs (AMD EPYC), summing to 5.0 min.", "BoltzTraP2, band interpolation and Boltzmann transport, 3 runs (12 atoms, 16 bands): from 5 s (92 irreducible k-points) to 8 s (552 irreducible k-points) on 4 vCPUs (AMD EPYC), summing to 19 s.", "Together these used 82 vCPU-minutes."]}}